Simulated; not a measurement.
{"formula": "Tl3PbCu2F9", "space_group": "C2", "property": "Bader charges", "method": {"name": "r²SCAN+U (U = 3 eV on Cu), with Bader's analysis of the density", "program": "our DFT code", "known_error": "In our tests on over 100 crystals, our DFT code's and VASP's mean charges of an element differed by 0.01 e in the median, and by about 0.3 e at most, in perchlorates, where our DFT code's match a calculation with all the electrons."}, "notes": ["A Bader charge is not an oxidation state: in a salt it's usually smaller, and in an alloy it also counts how the atoms share the space.", "Our own script averages the atoms' charges, and gives any maximum of the density on a bond between two like atoms of a non-metal or metalloid to those atoms.", "The values leave out spin–orbit coupling.", "The remaining notes are on the crystal's structure and ground state.", "In our tests on five chlorides and bromides, the gap in r²SCAN with a U was up to 1.5 eV too narrow. We have tested no fluoride, whose gap may be several eV too narrow.", "r²SCAN+U can choose the wrong magnetic order, or give one to a crystal that really has none.", "Where Cu is beyond divalent, the gap and the moments can be false: r²SCAN with a U gave both to LaCuO₃, whose films are paramagnetic metals (Wang et al., arXiv:2504.07369, 2025).", "With a U, an order of the d orbitals can distort a crystal far more than it really does."], "structure": {"cell": {"a": 10.314, "b": 6.149, "c": 7.795, "beta": 93.24}, "sites": [["Tl", "2a", 0, 0, 0], ["Tl", "4c", 0.1656, 0.4738, 0.7083], ["Pb", "2b", 0, 0.9761, 0.5], ["Cu", "4c", 0.1607, 0.4916, 0.1551], ["F", "2a", 0, 0.4797, 0], ["F", "4c", 0.0772, 0.2545, 0.3356], ["F", "4c", 0.0884, 0.7293, 0.2685], ["F", "4c", 0.1807, 0.0297, 0.7044], ["F", "4c", 0.2375, 0.2763, 0.0202]], "relaxed_in": "r²SCAN+U (U = 3 eV on Cu)", "starting_structure": "a calculated one from the Alexandria database"}, "values": {"mean_charges_e": {"Tl": 0.88, "Pb": 1.58, "Cu": 1.42, "F": -0.78}, "mean_basin_volumes_Å3": {"Tl": 27.6, "Pb": 21.0, "Cu": 9.1, "F": 13.9}}, "ground_state": {"method": "r²SCAN+U", "program": "our DFT code", "energy_above_hull_meV_per_atom": 26, "magnetic_order": "antiferromagnetic"}, "notes_on_the_results": {"notes": ["The remaining notes are on the crystal's structure and ground state.", "The crystal's relaxation began in space group P-3m1 with 15 atoms in the primitive cell, and didn't keep that symmetry."]}, "run_times": {"this_property": ["Our DFT code, r²SCAN+U single point with Bader charges (30 atoms, 72 k-points, spin-polarised): 3.5 min on 16 vCPUs (Intel Xeon)."]}}